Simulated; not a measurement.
{"reaction": "[Mg(NHtBu)2]2 → 2 Mg(NHtBu)2", "what": "Splitting the dimer of bis(tert-butylamido)magnesium, in the gas", "ligands": {"NHtBu": "tert-butylamido"}, "about": "Each species is calculated as one uncharged molecule in vacuum, in its lowest form found, whatever its form in a real solid, liquid or vapour. Molecules are chosen to fill series, and some have never been made.", "series": ["Splitting the dimer of MgZ2, in the gas"], "method": {"program": "The DFT code, in Gaussian basis sets, with all electrons and scalar relativity (X2C).", "structures": "Shapes, conformers and spins were searched with the learned potential OrbMol-v2. The lowest few of each spin were then relaxed in PBE0-D3(BJ), which also gave the harmonic vibrations. That used x2c-TZVPPall on C and H, and the energies' basis on other atoms.", "energies": "Single points on those structures, each with a search for lower electronic states, in x2c-TZVPPall (quadruple zeta from K on) with added diffuse functions, and with no counterpoise correction. Open shells are unrestricted, and so is a singlet where that lowers it. Each species has the spin that is lowest in ωB97M-V, which is the main method. ωB97M(2) is a double hybrid.", "thermal_terms": "An ideal gas at 1 bar, of rigid rotors with PBE0-D3(BJ)'s unscaled harmonic vibrations. The entropy of modes under about 100 cm⁻¹ is damped by Grimme's formula. Only one conformer counts, so entropies and free energies of floppy molecules are rough. All the methods share these terms, and the spin–orbit shift.", "charges_and_bond_orders": "Intrinsic charges and spin populations come from the DFT code's own form of intrinsic atomic orbitals, and bond orders are Wiberg–Mayer indices in similar orbitals.", "spin_orbit_coupling": "Only degenerate radicals' first-order lowering is counted, from their PBE0 orbitals, or for a free atom from the DFT code's built-in PBE atom."}, "check_against_measurements": "This reaction counts as unchecked, as the check had too few cases like it. On 20 measured enthalpies of splitting dimers (halides of Li, Na, K, Al, Ga, In, Sn and Fe, and Al2Me6), ωB97M-V is off by a mean of 5 kJ/mol (3.1%), and passes the marks that were set beforehand.", "check_of_the_search": "Of 139 random reactions that were searched again, with 2.5 times the effort and other random starts, 0 of 263 species and 2 of 32 saddles came out over 4 kJ/mol lower. The largest fall in a barrier was 41 kJ/mol (13%). The reaction enthalpies moved by a mean of 0.1 kJ/mol (0.04%). That leaves out 1 whose repeat hadn't ended.", "products_less_reactants": {"enthalpy_at_298_K_kJ_per_mol": {"ωB97M-V": 257.2, "PBE0-D3(BJ)": 263.4, "r²SCAN-D4": 258.3, "ωB97M(2)": 255.1}, "agreement": "The 4 values agree on its sign. They span 8 kJ/mol, or 3% of ωB97M-V's.", "its_parts_kJ_per_mol": {"ωB97M-V electronic energy": 265.8, "spin–orbit shift": 0.0, "PBE0-D3(BJ) zero-point energy": -10.5, "heating to 298 K": 1.9}, "PBE0-D3(BJ)_entropy_at_298_K_J_per_mol_K": 228, "ωB97M-V_Gibbs_energy_at_1_bar_kJ_per_mol": {"298 K": 189, "500 K": 141, "700 K": 94}, "D3(BJ)_dispersion's_part_of_PBE0's_value_kJ_per_mol": 42.3}, "ceilings_on_the_rate": {"method": "A rough ceiling, as no path was searched: the equilibrium constant, times the rate at which the two products would rejoin if every collision of hard spheres 5 Å across did so, and at most kT/h. A barrier to rejoining, a change of spin or the need to line up makes the real rate lower, perhaps by powers of ten. It's the forward rate alone, in the high-pressure limit, so a small molecule at a reactor's pressure can be far slower, and a surface far faster. The rates aren't checked against measurements, and an error of 10 kJ/mol changes one 8-fold at 300 °C. The methods share their entropies, whose error can be tenfold too, and isn't in the spread.", "200 °C": {"log10_of_the_rate_per_s": {"ωB97M-V": -7.0, "PBE0-D3(BJ)": -7.7, "r²SCAN-D4": -7.1, "ωB97M(2)": -6.7}, "spread_across_methods_in_powers_of_ten": 0.9, "in_ωB97M-V": {"set_by": "the products' parting", "ΔH_kJ_per_mol": 256, "log10_of_the_prefactor_of_exp(−ΔH/RT)_per_s": 21.2}}, "300 °C": {"log10_of_the_rate_per_s": {"ωB97M-V": -2.0, "PBE0-D3(BJ)": -2.6, "r²SCAN-D4": -2.1, "ωB97M(2)": -1.8}, "spread_across_methods_in_powers_of_ten": 0.8, "in_ωB97M-V": {"set_by": "the products' parting", "ΔH_kJ_per_mol": 254, "log10_of_the_prefactor_of_exp(−ΔH/RT)_per_s": 21.2}}, "400 °C": {"log10_of_the_rate_per_s": {"ωB97M-V": 1.5, "PBE0-D3(BJ)": 1.0, "r²SCAN-D4": 1.4, "ωB97M(2)": 1.6}, "spread_across_methods_in_powers_of_ten": 0.6, "in_ωB97M-V": {"set_by": "the products' parting", "ΔH_kJ_per_mol": 253, "log10_of_the_prefactor_of_exp(−ΔH/RT)_per_s": 21.1}}}, "species": [{"species": "[Mg(NHtBu)2]2", "name": "bis(tert-butylamido)magnesium dimer", "formula": "C16H40Mg2N4", "spin": "singlet", "starts_relaxed": {"by the learned potential": 88, "by DFT, until clearly higher": 4}, "in_PBE0-D3(BJ)": {"bonds_to_the_centre": [{"ligand": "NHtBu", "count": 2, "binds": "bridging", "distances_Å": {"Mg–N": [2.07, 2.07]}, "sum_of_those_bonds'_orders": 0.48, "ligand's_intrinsic_charge_e": -0.77}, {"ligand": "NHtBu", "count": 2, "distances_Å": {"Mg–N": 1.916}, "bond_order": 0.39, "relaxed_force_constant_N_per_m": 239, "ligand's_intrinsic_charge_e": -0.79}], "angles_degrees": {"N–Mg–N": [92, 131, 138]}, "distance_between_the_centres_Å": 2.877, "bond_order_between_the_centres": 0.0, "centre's_charge_e": {"intrinsic": 1.55, "Bader": 1.69}, "dipole_moment_D": 1.2, "highest_filled_level_eV": -5.29, "orbital_gap_eV": 4.7, "zero_point_energy_kJ_per_mol": 1448.5, "entropy_at_298_K_J_per_mol_K": 800, "strongest_harmonic_infrared_bands_[cm⁻¹,km/mol]": [[714, 168], [1257, 254], [3025, 207], [3107, 166], [3117, 332]], "atoms_Å": "Mg 0.000 0.000 0.000; C -0.218 -2.740 1.644; C -1.178 -2.750 0.459; C -0.476 -3.361 -0.752; C -2.409 -3.580 0.817; N -1.557 -1.352 0.186; H 0.688 -2.165 1.417; H 0.105 -3.749 1.901; H -0.695 -2.321 2.539; H -1.140 -3.350 -1.620; H 0.423 -2.791 -1.000; H -0.186 -4.398 -0.566; H -2.905 -3.167 1.700; H -2.146 -4.620 1.024; H -3.123 -3.574 -0.011; H -2.196 -1.361 -0.604; C 2.963 0.977 0.597; C 2.897 0.491 -0.848; C 3.969 -0.582 -1.055; C 3.193 1.671 -1.781; N 1.577 -0.054 -1.087; H 2.206 1.745 0.780; H 3.937 1.408 0.835; H 2.788 0.143 1.285; H 3.935 -0.956 -2.082; H 4.976 -0.197 -0.872; H 3.788 -1.425 -0.385; H 4.189 2.091 -1.614; H 2.453 2.461 -1.632; H 3.130 1.349 -2.823; H 1.565 -0.514 -1.989; Mg -2.225 -0.251 1.807; C -0.255 3.427 0.468; C -1.371 2.504 0.950; C -2.291 2.183 -0.225; C -2.181 3.210 2.035; N -0.818 1.232 1.454; H 0.318 2.956 -0.336; H -0.650 4.375 0.095; H 0.435 3.649 1.286; H -3.125 1.539 0.077; H -1.750 1.693 -1.042; H -2.730 3.092 -0.639; H -1.550 3.426 2.901; H -2.594 4.156 1.676; H -3.009 2.581 2.372; H -0.209 1.458 2.234; C -2.356 0.374 4.917; C -3.682 -0.252 4.496; C -3.948 -1.477 5.374; C -4.805 0.768 4.716; N -3.582 -0.637 3.103; H -2.134 1.253 4.306; H -2.374 0.692 5.961; H -1.542 -0.348 4.800; H -4.889 -1.953 5.083; H -4.019 -1.215 6.433; H -3.149 -2.210 5.247; H -4.895 1.064 5.765; H -4.622 1.662 4.116; H -5.762 0.345 4.400; H -4.394 -1.185 2.850"}}, {"species": "Mg(NHtBu)2", "name": "bis(tert-butylamido)magnesium", "formula": "C8H20MgN2", "spin": "singlet", "starts_relaxed": {"by the learned potential": 32, "by DFT, until clearly higher": 2}, "in_PBE0-D3(BJ)": {"bonds_to_the_centre": [{"ligand": "NHtBu", "count": 2, "distances_Å": {"Mg–N": 1.898}, "bond_order": 0.42, "relaxed_force_constant_N_per_m": 262, "ligand's_intrinsic_charge_e": -0.8}], "angles_degrees": {"N–Mg–N": [177]}, "centre's_charge_e": {"intrinsic": 1.6, "Bader": 1.69}, "dipole_moment_D": 0.11, "highest_filled_level_eV": -5.67, "orbital_gap_eV": 5.02, "zero_point_energy_kJ_per_mol": 719.0, "entropy_at_298_K_J_per_mol_K": 514, "strongest_harmonic_infrared_bands_[cm⁻¹,km/mol]": [[1251, 189], [3001, 108], [3032, 124], [3112, 123], [3121, 188]], "atoms_Å": "Mg 0.000 0.000 0.000; C 3.540 0.673 -1.730; C 2.162 1.305 -1.512; C 1.911 2.347 -2.604; C 2.145 1.997 -0.153; N 1.121 0.296 -1.503; H 3.746 -0.059 -0.947; H 4.338 1.421 -1.732; H 3.565 0.152 -2.690; H 1.895 1.866 -3.585; H 0.942 2.826 -2.452; H 2.685 3.120 -2.621; H 1.171 2.469 0.029; H 2.899 2.781 -0.078; H 2.351 1.276 0.649; H 1.099 -0.198 -2.384; C -0.970 -0.089 3.877; C -0.795 -0.994 2.655; C 0.681 -1.354 2.513; C -1.603 -2.277 2.862; N -1.197 -0.313 1.439; H -0.382 0.823 3.756; H -0.662 -0.585 4.802; H -2.018 0.200 3.982; H 1.064 -1.881 3.388; H 1.289 -0.449 2.392; H 0.838 -2.011 1.649; H -1.308 -2.806 3.772; H -1.471 -2.946 2.009; H -2.667 -2.041 2.940; H -2.169 -0.043 1.491"}}], "notes_on_the_results": {"remarks": ["The dimer is bridged by 2 NHtBu."]}, "run_times": ["search over shapes, conformers and spins, with the learned potential OrbMol-v2, 2 runs (31 to 62 atoms): 140 to 1,781 s each on 4 vCPUs (AMD EPYC).", "PBE0-D3(BJ) relaxations and vibrations, in the DFT code (62 atoms): 1,346 s on 32 vCPUs (Intel Xeon).", "single points in four functionals, with PBE0's charges and bond orders, in the DFT code (62 atoms): 507 s on 32 vCPUs (Intel Xeon).", "PBE0-D3(BJ) relaxations and vibrations, in the DFT code (31 atoms): 241 s on 16 vCPUs (AMD EPYC).", "single points in four functionals, with PBE0's charges and bond orders, in the DFT code (31 atoms): 134 s on 16 vCPUs (AMD EPYC)."]}